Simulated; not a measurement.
{"formula": "MgAl2S4", "space_group": "Pnma", "property": "relaxed structure and formation energy", "method": {"name": "r²SCAN", "program": "our DFT code", "known_error": "On compounds other than oxides and halides in our tests, it missed measured formation enthalpies by 0.06 eV per atom and volumes by 1.6% on average. Its competing phases and elements may have used one too. Put on one zero, their energies agreed within 0.13 meV per atom in nine of ten, but about one magnetic run in fifty ended in another state."}, "notes": ["A learned potential took the relaxation's first steps, and DFT finished it. No distortion of lower symmetry was looked for, except any that an order of spins or orbitals brings, so the crystal may be unstable against one.", "The hull is built from a list of measured and predicted phases of these elements, in the same method. Most of those were relaxed by a learned potential and then loosely by DFT, which in a few left the potential's cell as it was.", "A label such as Al1 counts that element's sites, in the structure's order.", "The formation energy is relative to hcp Mg, fcc Al and orthorhombic S₈.", "The gap in r²SCAN is typically 20 to 30% too narrow, by our tests."], "structure": {"cell": {"a": 12.549, "b": 7.234, "c": 5.925}, "sites": [["Mg", "4c", 0.2347, 0.25, 0.4979], ["Al", "4a", 0, 0, 0], ["Al", "4c", 0.4149, 0.25, 0.91], ["S", "4c", 0.0739, 0.25, 0.7711], ["S", "4c", 0.4158, 0.25, 0.2868], ["S", "8d", 0.158, 0.5048, 0.2396]], "relaxed_in": "r²SCAN", "before_relaxation": {"source": "a measured one from the Crystallography Open Database", "space_group": "Pnma", "cell": {"a": 12.511, "b": 7.22, "c": 5.921}, "sites": [["Mg", "4c", 0.2342, 0.25, 0.4971], ["Al", "4a", 0, 0, 0], ["Al", "4c", 0.4146, 0.25, 0.9117], ["S", "4c", 0.074, 0.25, 0.7713], ["S", "4c", 0.4156, 0.25, 0.2869], ["S", "8d", 0.1578, 0.5044, 0.2396]]}}, "values": {"formation_energy_eV_per_atom": -1.401, "energy_above_hull_meV_per_atom": 0, "cohesive_energy_eV_per_atom": 4.36, "band_gap_eV": 3.53, "gap_is_direct": true, "least_direct_gap_eV": 3.53, "density_g_per_cm3": 2.55, "volume_Å3_per_atom": 19.21, "magnetic_order": "none", "dimensions_of_bonding": 3, "is_polar": false, "nearest_neighbours_Å": {"Al–S": 2.23, "Mg–S": 2.58}, "neighbours": {"Mg": "6 S (2 at 2.58, 2 at 2.59 and 2 at 2.65 Å) [MgS₆ octahedron, angles 79 to 95°]", "Al1": "6 S (4 at 2.44 and 2 at 2.45 Å) [AlS₆ octahedron, angles 84 to 96°]", "Al2": "4 S (1 at 2.23, 2 at 2.24 and 1 at 2.27 Å) [AlS₄ tetrahedron, angles 98 to 118°]", "S1": "3 Al (1 at 2.27 and 2 at 2.44 Å) and 1 Mg at 2.59 Å", "S2": "3 Al (1 at 2.23 and 2 at 2.45 Å) and 1 Mg at 2.59 Å", "S3": "2 Al at 2.24 and 2.44 Å and 2 Mg at 2.58 and 2.65 Å"}, "shortest_distances_of_other_pairs_Å": {"Al–Al": 3.21, "Mg–Al": 3.33}, "lowest_mixture_of_other_formulas": [{"formula": "Mg2Al2S5", "space_group": "P-3m1", "share_of_atoms": 0.643, "formation_energy_eV_per_atom": -1.44, "structure_is_by_analogy": true}, {"formula": "Al2S3", "space_group": "I4_1/amd", "share_of_atoms": 0.357, "formation_energy_eV_per_atom": -1.244, "structure_is_from": "the Materials Project"}], "energy_above_that_mixture_meV_per_atom": -31}, "measured": ["Measured at an unlisted temperature: a = 12.511 Å, b = 7.220 Å and c = 5.921 Å (Eisenmann et al., Materials Research Bulletin 19, 77, 1984; COD 1536643). The relaxed volume is 0.6% larger. In the measured cell, the relaxed fractional coordinates put every atom within 0.02 Å of its measured place.", "The measured optical gap is 4.33 eV, at 13 K, by optical absorption, on a single crystal, taken here to be of the form with space group Pnma (Oh et al., Journal of Physics and Chemistry of Solids, 2000).", "Measured: band gap 4.14 eV (single crystal, 300 K, optical energy gap).", "Measured: volume 19.10 Å³/atom (diffraction)."], "notes_on_the_results": {"notes": ["Through its 6 S, Mg shares edges with 3 Al, and corners with 4 Mg (Mg–S–Mg 128°) and 8 Al. Through its 6 S, Al1 shares edges with 2 Mg and 4 Al, and corners with 4 Mg and 2 Al (Al–S–Al 121°). Through its 4 S, Al2 shares edges with 1 Mg and 2 Al, and corners with 4 Mg and 2 Al (Al–S–Al 121°).", "Only estimates put some other structures of this formula higher, so one may still be lower. They rest on stored DFT results in ABINIT's r²SCAN, shifted by a fit to the scale of our DFT code's r²SCAN. Only the shift depends on structures that a learned potential relaxed. The nearest are in space groups Fd-3m and R-3m, and are estimated to lie about 20 and 25 meV per atom higher.", "The relaxed crystal is itself among the listed phases, one from the Materials Project, and the Materials Project or the COD lists a sample in its space group.", "No moments survive from a start with parallel spins.", "The band gap is direct, at a point near k = (0, 0.19, 0). Here k is in the reciprocal axes of the conventional cell."]}, "run_times": {"relaxation_and_ground_state": ["The learned potential PET-MAD, first guess at the structure, which DFT may not use (28 atoms): 11 s on 4 vCPUs (AMD EPYC).", "Our DFT code, r²SCAN single point, 2 runs (28 atoms): 25 s (16 k-points, spin-polarised) and 42 s (105 k-points) on 4 vCPUs (Intel Xeon).", "Our DFT code, r²SCAN relaxation (28 atoms, 16 k-points, 4 steps): 21 s on 4 vCPUs (Intel Xeon 6975P-C).", "Our DFT code, r²SCAN single point with band energies, 3 runs (28 atoms, 16 k-points): from 9 s (bands at 34 k-points) to 16 s (bands at 59 k-points) on 16 vCPUs (AMD EPYC), summing to 37 s.", "Together these used 16 vCPU-minutes."]}}